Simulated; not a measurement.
{"formula": "CaAcAgTe3", "space_group": "P2_1/m", "property": "point defect", "of": {"defect": "Ca on Ag's site"}, "method": {"name": "HSE06 supercell at one k-point, with the atoms held where r²SCAN+rVV10 left them after a search in PBEsol, and corrected for its size", "program": "VASP 6.6.1, with our DFT code for the band gap and the permittivities, and pydefect 0.10.1 for the correction", "known_error": "This sort of defect wasn't checked systematically, but donors' levels deeper than 0.1 eV were 0.3 eV from measured ones on average, and anion vacancies' 0.5 eV."}, "notes": ["Charges from +1 to −1 were calculated, in a supercell of 48 atoms whose images lie 11.8 Å apart. There, at one mean-value k-point, away from Γ, VASP relaxed eleven defect structures with PBEsol, and then, with r²SCAN+rVV10, the best at each charge that the defect held. A relaxation stops, often at its first step in the second functional, once it is predicted to gain under 4 meV more in the first or 8 meV in the second, and that gain is counted. One that runs out of steps may have up to 50 meV left. The size correction (after Kumagai and Oba) uses a static permittivity of 12.0 to 15.8 by axis.", "Only the nearest neighbours are listed, so longer bonds may be left out.", "A shallow level's depth isn't the hybrid's own, since the model takes its mass and permittivity from the study in r²SCAN.", "The remaining notes are on the crystal's structure and ground state.", "r²SCAN+rVV10 puts Cu's and Ag's filled d levels too high, so such a compound's gap is typically 0.6 to 1.1 eV too narrow, and can close.", "With spin–orbit coupling a gap in r²SCAN+rVV10 is usually too narrow, so it needn't be nearer the real one than the gap without."], "caution": "Some of these results are doubtful; see the notes after them.", "values": {"host_band_gap_eV": 1.48, "stable_charges": [1, 0], "transition_levels": [{"charges": "+1/0", "above_valence_band_eV": 1.45, "below_conduction_band_eV": 0.03, "kind": "shallow donor"}]}, "structure": {"cell": {"a": 9.079, "b": 4.47, "c": 9.881, "beta": 103.24}, "sites": [["Ag", "2e", 0.0786, 0.25, 0.0779], ["Ca", "2e", 0.6677, 0.25, 0.6609], ["Ac", "2e", 0.1873, 0.25, 0.7414], ["Te", "2e", 0.093, 0.25, 0.3696], ["Te", "2e", 0.5739, 0.25, 0.3353], ["Te", "2e", 0.7505, 0.25, 0.9899]], "relaxed_in": "r²SCAN+rVV10", "starting_structure": "a calculated one from the Alexandria database"}, "ground_state": {"method": "r²SCAN+rVV10", "program": "our DFT code", "energy_above_hull_meV_per_atom": 21, "magnetic_order": "none"}, "notes_on_the_results": {"notes": ["VASP then ran HSE06 on three of the defect's structures and on the perfect cell, with the atoms held. Those are the states that were stable in r²SCAN or might become so, and the hybrid hasn't tested any other charge. The valence-band top is the perfect cell's highest level, moved by r²SCAN's step from its k-point to the true top, and the gap of 1.5 eV is HSE06's by our DFT code. These values leave out spin–orbit coupling, which narrows the ground state's gap by 0.21 eV.", "As the Fermi level rises through the gap, the defect's charge goes from +1 to 0. (+1/0) is shallow: no deeper state of its electron was found, and a hydrogen-like model with a calculated band mass of 0.4 free-electron masses binds it by roughly 0.028 eV. No negative state was found to be stable in the gap (though the crossing (+1/−1) lies only 0.22 eV inside the conduction band).", "Counting from the valence-band top, the study from r²SCAN+rVV10's energies, in the same gap, has (+1/0) shallow, about 0.028 eV from the conduction-band bottom by a hydrogen-like model.", "At a charge of +1, it has 4 Te at 2.91 to 3.05 Å and 2 Ag at 3.18 Å, where Ag had 4 Te at 2.86 to 2.91 Å and 2 Ag at 2.90 Å, and lies 0.3 Å off the site.", "In HSE06 some of the charge is in a band at a charge of 0, so that state is left out.", "At a charge of −1 the extra electrons spread widely from each of the search's usual starting structures that settled in PBEsol, whose conduction band lies too low. So four distorted starting structures were relaxed again at a k-point where that band lies 0.47 eV higher. The lowest structure that kept those electrons localised was relaxed in r²SCAN+rVV10 at the usual k-point, and kept them there too.", "These further numbers aren't settled. A state at a charge of 0 isn't counted, since some of the charge is in a band. If it is counted, then by HSE06's own states, at +1, 0 and −1, (+1/0) lies 0.18 eV inside the conduction band. The energy of so spread an electron depends on the cell. At its one k-point, the perfect crystal's lowest empty level lies 0.44 eV above the conduction-band bottom, and the electron gains up to 0.08 eV by exchange with itself."]}, "run_times": {"this_property": ["Our DFT code, r²SCAN single point, 2 runs (12 atoms): 26 s (30 k-points) and 66 s (100 k-points) on 4 vCPUs (Intel Xeon).", "Our DFT code, r²SCAN single point with band energies (12 atoms, 30 k-points, bands at 68 k-points): 12 s on 16 vCPUs (AMD EPYC).", "Our DFT code, r²SCAN single point with band energies, 3 runs (12 atoms): from 30 s (30 k-points, bands at 20 k-points) to 34 s (48 k-points, bands at 4 k-points) on 4 vCPUs (Intel Xeon), summing to 98 s.", "Our DFT code, HSE06 single point with band energies (12 atoms, 30 k-points, bands at 3 k-points): 2.8 min on 32 vCPUs (Intel Xeon).", "Our DFT code, r²SCAN DFPT Γ-point phonons, permittivity and Born charges with their ground state (12 atoms, 72 k-points, 192-point k-mesh for the field's response in a reduced basis): 14 min on 16 vCPUs (AMD EPYC).", "pydefect, finite-size charge corrections, 13 runs: 2 to 4 s each on 4 vCPUs (Intel Xeon), summing to 35 s.", "Its runs, timed or not, include those on the perfect crystal, and the semilocal search for the defect's structures."]}}